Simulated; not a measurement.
{"material": "amorphous SiO₂/largely crystalline HfO₂ with an oxide layer of 75% La and 25% Zr", "family": "dipole layers between amorphous silica and largely crystalline hafnia", "design": {"dopant": "La", "codopant": "Zr", "share": 25}, "added_cations_1e14_per_cm2": {"La": 5.44, "Zr": 1.81}, "method": "Learned potentials made this structure. NEP89 quenched the two films, and PET-MAD relaxed them, and then, with every mass set to 25 u, melted the middle of the stack at 5000 K, held it at 3200 K for 4.5 ps, cooled it to 1400 K in 9 ps and then to 100 K, and relaxed it. r²SCAN at 500 eV (PAW, Γ point, dipole correction) then relaxed it for up to 12 steps, towards 0.12 eV/Å. Atoms tagged 0 stayed where the potentials put them, and those tagged 2 moved as one body. The undoped stacks' and crystalline oxides' values were calculated beforehand in the DFT code, with the same PAW files. A threshold shift is the vacuum step of a blank, which is the same stack with a layer of HfO₂, less this stack's.", "check_against_measurements": "This method missed its check: for six elements, differences between mean shifts were 0.32 V off, where 0.25 was allowed and predicting no change gives 0.44. That supports a large change's direction, and not its size. The other quantities are unchecked. No measured shift was compared for Zr.", "limits": "There is no silicon channel, gate metal or fixed charge, and the layer was put at the interface by hand. The potentials have no explicit long-range electrostatics. PET-MAD's energies favour large dipoles more than r²SCAN's do, so it probably exaggerates differences between layers. The slab's free faces can set its gap. The melt's height is fixed by an assumed volume for each oxide, which the added thickness mostly repeats.", "note": "This is one small glass. Its step scatters from glass to glass by 0.6 to 1.2 V, depending on the layer, so only the mean of many is a prediction. A state's shares are as the DFT code divides it among the atoms, and another division would give other shares.", "zero_of_the_shifts": "The blank only adds HfO₂ to HfO₂, which should shift nothing, yet its vacuum step lies 0.26 ± 0.05 V from that of the stack with no layer, for an unknown cause. So the zero of these shifts is unsure by about that much, and those from the blank were mostly more negative than the measured ones.", "threshold_shift_of_all_cells_V": {"mean": -0.582, "standard_error": 0.071, "cells": 128, "mean_from_the_stack_with_no_layer": -0.317}, "r2SCAN": {"vacuum_step_hafnia_less_silica_eV": -0.263, "slab_gap_eV": 4.164, "highest_filled_state_shares": {"O": 0.93, "Si": 0.0, "Hf": 0.02, "Zr": 0.0, "La": 0.04}, "lowest_empty_state_shares": {"O": 0.48, "Si": 0.04, "Hf": 0.03, "Zr": 0.16, "La": 0.29}, "threshold_shift_V": -0.51, "largest_force_left_eV_per_angstrom": 0.085, "dopants": {"La": {"effective_coordination_number": 5.28, "oxygen_bond_angstrom": 2.413, "share_of_its_oxygens_on_Si": 0.55, "share_of_its_oxygens_on_Hf": 0.36}, "Zr": {"effective_coordination_number": 5.68, "oxygen_bond_angstrom": 2.084, "share_of_its_oxygens_on_Si": 0.33, "share_of_its_oxygens_on_Hf": 0.5}}, "Si_O_Si_bridges": 40, "oxygens_on_one_Si": 16, "O_O_bonds": 0}, "structure_from_the_learned_potentials": {"cell_angstrom": [10.5, 10.5, 29.0], "elements": "O O O O O O Si O O O O Si O Si O O O O O O Si Si O O O Si O O Si Si O O Si O O O Si Si O O O Si O Si O Si O O O O O Si Si Si O O Si Si O Si O Si O Si O O O Si O O O Si O O O Hf O O O Hf Hf Hf O O O Hf Hf O O O O O O O O O O O Hf O O Hf O Hf O Hf O O Hf Hf O O Hf O O Hf Hf Hf O O O O O Hf Hf Hf O O O O O O Hf O O O Hf Hf O O Hf Hf O O Zr La O O O O O O O O La La O O O La O O La La Zr", "tags": "100011010110110101000100011010111101001101001011100110001101101100100010121122221211212212122221111112212112212121122112222121111212211211122212111111111111111111111", "positions_angstrom": [[2.921, 4.954, 13.606], [0.661, 9.747, 8.023], [6.392, 0.08, 5.758], [7.056, 6.276, 7.648], [8.91, 10.076, 9.802], [6.806, 4.313, 9.666], [3.548, 4.322, 8.27], [0.117, 1.657, 10.405], [1.014, 5.761, 5.4], [2.653, 8.145, 9.137], [5.178, 8.399, 12.712], [2.032, 4.522, 5.699], [2.996, 7.892, 14.281], [7.295, 9.675, 9.701], [0.21, 8.219, 5.905], [8.298, 2.213, 9.299], [8.786, 9.761, 6.748], [3.405, 5.502, 9.39], [6.623, 9.384, 8.172], [3.448, 2.837, 8.917], [7.683, 5.137, 8.578], [5.9, 0.966, 11.531], [4.848, 4.446, 7.3], [6.923, 8.059, 5.822], [3.56, 4.6, 5.047], [10.395, 5.711, 9.275], [3.19, 7.082, 11.49], [0.083, 6.417, 7.811], [1.888, 9.578, 9.052], [8.781, 2.547, 7.772], [7.091, 8.594, 10.92], [0.888, 3.428, 12.254], [2.57, 6.763, 10.042], [4.299, 0.881, 11.711], [0.452, 0.403, 5.644], [9.624, 2.646, 15.377], [10.4, 6.648, 6.201], [6.131, 1.59, 6.325], [0.241, 4.143, 9.639], [7.751, 8.506, 13.699], [1.228, 3.154, 5.25], [10.457, 3.188, 10.965], [7.602, 1.926, 6.884], [0.953, 1.858, 6.211], [0.97, 6.496, 10.208], [5.069, 4.354, 5.694], [8.806, 5.895, 9.54], [6.311, 0.407, 10.072], [8.882, 3.505, 11.403], [2.431, 1.623, 6.82], [10.278, 2.245, 7.265], [10.147, 0.128, 10.763], [7.597, 3.116, 10.48], [3.51, 1.493, 8.012], [5.62, 2.829, 5.373], [5.017, 1.381, 7.479], [6.724, 8.897, 12.541], [8.294, 3.068, 16.181], [8.871, 6.285, 5.715], [6.243, 5.097, 15.458], [1.121, 9.802, 10.496], [7.275, 6.494, 6.056], [5.641, 4.245, 18.436], [2.26, 1.092, 15.573], [2.263, 4.556, 7.311], [8.531, 4.134, 7.64], [6.456, 2.505, 11.457], [10.399, 9.663, 6.577], [6.222, 5.468, 5.301], [3.064, 0.186, 8.822], [3.69, 0.882, 16.42], [7.186, 9.444, 6.637], [8.506, 3.745, 17.662], [3.971, 10.244, 23.941], [9.224, 1.126, 18.312], [9.386, 7.996, 19.715], [9.207, 2.597, 21.939], [7.467, 7.803, 23.895], [7.473, 10.246, 23.944], [5.718, 3.844, 23.523], [5.702, 2.808, 19.872], [7.47, 1.186, 22.418], [7.542, 3.979, 20.076], [7.914, 9.77, 16.445], [3.968, 2.551, 23.89], [5.209, 2.297, 16.067], [3.973, 6.431, 22.417], [9.22, 0.067, 22.13], [10.299, 8.673, 14.904], [3.967, 4.994, 23.949], [3.878, 3.932, 20.165], [2.213, 2.59, 21.938], [0.473, 4.99, 23.953], [9.215, 7.844, 21.938], [5.722, 0.068, 22.126], [9.157, 6.399, 18.353], [0.206, 3.944, 19.528], [4.948, 4.268, 16.011], [2.063, 2.922, 19.815], [7.498, 6.781, 20.28], [4.019, 9.21, 20.101], [5.722, 9.096, 23.516], [5.716, 2.594, 21.935], [3.971, 5.401, 18.771], [7.468, 4.995, 23.953], [9.095, 2.65, 19.734], [5.533, 1.589, 18.162], [0.463, 2.548, 23.894], [9.217, 3.845, 23.528], [5.862, 8.248, 19.794], [5.722, 5.315, 22.133], [2.157, 2.687, 15.226], [7.47, 6.434, 22.423], [5.595, 9.572, 18.19], [2.432, 0.47, 14.056], [2.224, 9.093, 23.516], [0.474, 6.428, 22.421], [7.307, 0.24, 18.052], [6.989, 5.995, 16.58], [2.229, 7.84, 21.931], [7.462, 2.552, 23.896], [3.977, 7.801, 23.889], [9.221, 5.318, 22.141], [2.282, 8.112, 19.846], [3.97, 1.182, 22.416], [0.651, 5.573, 18.311], [3.798, 6.635, 20.338], [7.737, 9.209, 19.448], [0.386, 1.511, 20.288], [0.478, 7.799, 23.888], [4.058, 1.411, 20.293], [2.221, 5.312, 22.131], [9.221, 9.097, 23.521], [2.345, 6.821, 18.186], [0.441, 5.91, 16.301], [0.471, 10.24, 23.946], [7.32, 5.444, 18.648], [3.931, 0.22, 18.637], [2.298, 4.296, 18.214], [2.218, 0.064, 22.127], [0.469, 1.18, 22.42], [2.219, 3.844, 23.523], [0.534, 9.285, 20.144], [5.722, 7.843, 21.931], [4.052, 6.555, 13.35], [0.691, 4.296, 14.599], [0.58, 6.678, 20.152], [5.61, 6.753, 18.544], [10.148, 8.754, 17.88], [6.709, 0.084, 12.637], [9.877, 0.002, 12.316], [1.018, 0.342, 16.298], [5.785, 5.937, 14.173], [2.349, 9.438, 18.204], [8.596, 7.663, 16.022], [9.149, 0.101, 14.448], [7.445, 4.019, 15.126], [7.228, 1.802, 16.325], [5.03, 2.083, 14.195], [3.006, 9.503, 12.435], [7.35, 1.421, 20.15], [2.18, 1.467, 18.5], [3.318, 2.719, 12.956], [1.595, 8.286, 16.15], [0.536, 0.128, 18.542]]}, "structure_after_r2SCAN": {"cell_angstrom": [10.5, 10.5, 29.0], "elements": "O O O O O O Si O O O O Si O Si O O O O O O Si Si O O O Si O O Si Si O O Si O O O Si Si O O O Si O Si O Si O O O O O Si Si Si O O Si Si O Si O Si O Si O O O Si O O O Si O O O Hf O O O Hf Hf Hf O O O Hf Hf O O O O O O O O O O O Hf O O Hf O Hf O Hf O O Hf Hf O O Hf O O Hf Hf Hf O O O O O Hf Hf Hf O O O O O O Hf O O O Hf Hf O O Hf Hf O O Zr La O O O O O O O O La La O O O La O O La La Zr", "tags": "100011010110110101000100011010111101001101001011100110001101101100100010121122221211212212122221111112212112212121122112222121111212211211122212111111111111111111111", "positions_angstrom": [[2.797, 5.07, 13.412], [0.661, 9.747, 8.023], [6.392, 0.08, 5.758], [7.056, 6.276, 7.648], [8.928, 10.05, 9.692], [6.806, 4.311, 9.66], [3.548, 4.322, 8.27], [0.154, 1.632, 10.238], [1.014, 5.761, 5.4], [2.605, 8.117, 9.008], [5.108, 8.468, 12.591], [2.032, 4.522, 5.699], [2.943, 7.995, 14.145], [7.308, 9.699, 9.666], [0.21, 8.219, 5.905], [8.296, 2.21, 9.288], [8.786, 9.761, 6.748], [3.402, 5.505, 9.381], [6.623, 9.384, 8.172], [3.448, 2.837, 8.917], [7.683, 5.137, 8.578], [5.89, 1.002, 11.486], [4.848, 4.446, 7.3], [6.923, 8.059, 5.822], [3.56, 4.6, 5.047], [10.384, 5.7, 9.258], [3.16, 7.193, 11.376], [0.083, 6.417, 7.811], [1.89, 9.573, 9.029], [8.781, 2.547, 7.772], [7.07, 8.602, 10.843], [0.936, 3.385, 12.097], [2.539, 6.78, 9.968], [4.282, 0.955, 11.527], [0.452, 0.403, 5.644], [9.544, 2.703, 15.192], [10.4, 6.648, 6.201], [6.131, 1.59, 6.325], [0.243, 4.127, 9.538], [7.677, 8.424, 13.558], [1.228, 3.154, 5.25], [10.478, 3.142, 10.839], [7.602, 1.926, 6.884], [0.953, 1.858, 6.211], [0.958, 6.469, 10.2], [5.069, 4.354, 5.694], [8.803, 5.891, 9.542], [6.373, 0.464, 10.038], [8.933, 3.485, 11.348], [2.431, 1.623, 6.82], [10.278, 2.245, 7.265], [10.135, 0.134, 10.666], [7.611, 3.119, 10.472], [3.51, 1.493, 8.012], [5.62, 2.829, 5.373], [5.017, 1.381, 7.479], [6.666, 8.9, 12.441], [8.178, 3.18, 15.901], [8.871, 6.285, 5.715], [6.204, 5.13, 15.042], [1.112, 9.777, 10.469], [7.275, 6.494, 6.056], [5.322, 4.324, 18.052], [2.066, 1.206, 15.334], [2.263, 4.556, 7.311], [8.531, 4.134, 7.64], [6.488, 2.526, 11.472], [10.399, 9.663, 6.577], [6.222, 5.468, 5.301], [3.064, 0.186, 8.822], [3.465, 0.902, 16.177], [7.186, 9.444, 6.637], [8.317, 3.872, 17.38], [3.676, 10.383, 23.62], [8.953, 1.233, 18.013], [9.097, 8.119, 19.41], [8.912, 2.736, 21.618], [7.172, 7.943, 23.574], [7.178, 10.385, 23.623], [5.423, 3.984, 23.202], [5.426, 2.928, 19.547], [7.175, 1.325, 22.097], [7.232, 4.097, 19.726], [7.667, 9.859, 16.176], [3.674, 2.69, 23.57], [5.032, 2.315, 15.821], [3.678, 6.57, 22.096], [8.925, 0.206, 21.809], [10.169, 8.786, 14.677], [3.673, 5.133, 23.628], [3.607, 4.075, 19.866], [1.918, 2.73, 21.617], [0.178, 5.13, 23.632], [8.92, 7.984, 21.617], [5.427, 0.207, 21.805], [8.864, 6.509, 18.056], [-0.07, 4.069, 19.249], [4.912, 4.254, 15.497], [1.79, 3.038, 19.501], [7.18, 6.887, 19.952], [3.722, 9.343, 19.814], [5.428, 9.235, 23.195], [5.421, 2.733, 21.614], [3.679, 5.514, 18.477], [7.173, 5.135, 23.632], [8.816, 2.772, 19.421], [5.32, 1.657, 17.868], [0.168, 2.688, 23.573], [8.922, 3.985, 23.207], [5.54, 8.32, 19.476], [5.427, 5.454, 21.812], [2.1, 2.81, 15.026], [7.175, 6.573, 22.102], [5.312, 9.653, 17.9], [2.221, 0.608, 13.811], [1.929, 9.232, 23.195], [0.179, 6.567, 22.1], [7.06, 0.298, 17.776], [6.743, 6.07, 16.238], [1.934, 7.979, 21.61], [7.168, 2.692, 23.575], [3.682, 7.941, 23.568], [8.927, 5.458, 21.82], [1.987, 8.243, 19.55], [3.675, 1.321, 22.095], [0.347, 5.681, 18.036], [3.559, 6.799, 20.018], [7.443, 9.31, 19.17], [0.11, 1.64, 19.968], [0.184, 7.938, 23.567], [3.772, 1.559, 19.967], [1.927, 5.452, 21.81], [8.926, 9.236, 23.2], [2.05, 6.929, 17.905], [0.179, 6.028, 16.007], [0.176, 10.379, 23.626], [7.019, 5.553, 18.307], [3.666, 0.32, 18.348], [2.011, 4.411, 17.909], [1.923, 0.204, 21.806], [0.174, 1.32, 22.1], [1.924, 3.984, 23.202], [0.239, 9.419, 19.854], [5.428, 7.982, 21.61], [3.975, 6.638, 13.196], [0.572, 4.394, 14.368], [0.288, 6.802, 19.847], [5.312, 6.846, 18.185], [9.881, 8.864, 17.598], [6.667, 0.08, 12.58], [9.757, 0.123, 12.188], [0.78, 0.483, 16.013], [5.775, 5.926, 13.72], [2.066, 9.561, 17.93], [8.44, 7.709, 15.738], [9.046, 0.251, 14.34], [7.522, 4.192, 14.768], [7.065, 1.964, 16.015], [4.924, 1.92, 13.98], [3.006, 9.614, 12.342], [7.084, 1.551, 19.855], [1.914, 1.59, 18.188], [3.301, 2.835, 12.773], [1.431, 8.385, 15.905], [0.267, 0.255, 18.25]]}, "run_times": ["melt and quench of 2 cells with the learned potential PET-MAD, 64 runs (165 atoms): 2,070 to 5,464 s each on 4 vCPUs (AMD EPYC, Intel Xeon).", "r²SCAN relaxation, 128 runs (165 atoms): 116 to 907 s each on 16 vCPUs (AMD EPYC, Intel Xeon).", "HSE06 single point, 4 runs (165 atoms): 551 to 879 s each on 16 vCPUs (AMD EPYC, Intel Xeon)."]}